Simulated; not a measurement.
{"formula": "MgSn3Se4", "space_group": "R-3m", "property": "plasma frequency and Fermi velocity", "method": {"name": "r²SCAN+rVV10", "program": "The DFT code and BoltzTraP2 26.3.1", "known_error": "In our tests on 28 metals, its plasma frequencies missed the measured ones by 13% in the median and were mostly too high, most of all in the magnets Fe and FeSn, at 1.7 and 2.6 times the measured."}, "caution": "Some of these results are doubtful; see the notes after them.", "values": {"plasma_frequency_eV": null, "rms_fermi_velocity_1e5_m_per_s": null, "resistivity_times_mean_free_path_1e-16_ohm_m2": null}, "structure": {"cell": {"a": 4.149, "c": 40.916}, "sites": [["Mg", "3a", 0, 0, 0], ["Sn", "3b", 0, 0, 0.5], ["Sn", "6c", 0, 0, 0.2528], ["Se", "6c", 0, 0, 0.1234], ["Se", "6c", 0, 0, 0.369]], "relaxed_in": "r²SCAN+rVV10", "starting_structure": "a calculated one from the Alexandria database"}, "ground_state": {"method": "r²SCAN+rVV10", "program": "dft", "energy_above_hull_meV_per_atom": 73, "magnetic_order": "none"}, "notes_on_the_results": {"notes": ["BoltzTraP2 interpolated the bands from 1909 irreducible k-points. The sums over the Fermi surface are at 300 K, without spin–orbit coupling. The plasma frequency is Drude's, unscreened. All electrons are taken to have one mean free path λ, which isn't calculated. Correlations that make electrons heavier are left out. The figures below failed a check, so they are only a guide, and aren't given as values.", "The plasma frequency is 0.40 eV in the ab plane and 0.51 along c, with a root mean square of 0.44. The root-mean-square velocity is 3.58 × 10⁵ m/s. On their own k-mesh, these sums have 0.014 states per eV and atom at the Fermi level.", "The resistivity times λ is 1300 × 10⁻¹⁶ Ω m² in the ab plane and 744 along c, with a harmonic mean of 1000. A product of over 999 isn't given as a value, since it is only rough, and the k-mesh's noise can make it far too low.", "With under 0.02 states per eV and atom at the Fermi level the sums are unsure, since the k-meshes may miss or misjudge such small pockets of carriers.", "The remaining notes are on the crystal's structure and ground state.", "The ground state's bands, in r²SCAN+rVV10, touch or overlap only slightly, and that functional can close a real gap."]}, "run_times": {"this_property": ["r²SCAN+rVV10 single point with band energies (8 atoms, 128 k-points, bands at 49 k-points): 14 s on 4 vCPUs (AMD EPYC).", "r²SCAN+rVV10 single point with band energies, 8 runs (8 atoms, 128 k-points): from 10 s (bands at 111 k-points) to 41 s (bands at 1,909 k-points) on 16 vCPUs (AMD EPYC), summing to 2.4 min.", "BoltzTraP2, band interpolation and Boltzmann transport, 5 runs (8 atoms, 2 bands): from 3 s (299 irreducible k-points) to 18 s (1,909 irreducible k-points) on 4 vCPUs (AMD EPYC), summing to 35 s.", "Together these used 41 vCPU-minutes."]}}